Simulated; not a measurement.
{"formula": "CsRb2Sb2Cl9", "space_group": "P-3m1", "property": "Mössbauer parameters", "of": {"nucleus": "121Sb"}, "method": {"name": "r²SCAN+rVV10", "program": "dft", "known_error": "In our tests its isomer shifts missed 16 measured ones by 0.5 mm/s on average, and its quadrupole couplings missed 83 measured ones of various elements, three of them Sb's, by 10% in the median."}, "notes": ["The parameters are for atoms at rest. Velocities are for the γ ray of 37.13 keV. The coupling is eQVzz, for the ground level's tabulated quadrupole moment Q of −543 mb (Stone, IAEA, INDC(NDS)-0833, 2021).", "The isomer shift is against InSb, from the density at the nucleus by a straight line that is fitted to the measured shifts of 16 sites. In our tests that line put InSb itself at +0.47 mm/s, and not at zero. How well it ranks similar crystals hasn't been tested.", "Spin–orbit coupling is left out, which can move the gradients at and beside Sb. In our tests it moved some heavy elements' by next to nothing, and Bi's in Bi₂Se₃ by over half.", "The remaining notes are on the crystal's structure and ground state.", "The gap of a halide in r²SCAN+rVV10 is typically 25 to 35% too narrow, by our tests.", "With spin–orbit coupling a gap in r²SCAN+rVV10 is usually too narrow, so it needn't be nearer the real one than the gap without."], "structure": {"cell": {"a": 7.435, "c": 9.109}, "sites": [["Cs", "1a", 0, 0, 0], ["Rb", "2d", "1/3", "2/3", 0.3341], ["Sb", "2d", "1/3", "2/3", 0.8064], ["Cl", "3e", 0.5, 0, 0], ["Cl", "6i", 0.1707, 0.8293, 0.6557]], "relaxed_in": "r²SCAN+rVV10", "starting_structure": "a calculated one, made by putting other elements into a structure from the Materials Project or the Crystallography Open Database and relaxing it with the learned potential PET-OMat"}, "values": {"sites": {"Sb": {"isomer_shift_mm_per_s": -9.5, "quadrupole_coupling_mm_per_s": 2.4, "Vzz_1e21_V_per_m2": -5.47, "asymmetry": 0, "Vzz_axis": "along c"}}}, "ground_state": {"method": "r²SCAN+rVV10", "program": "dft", "energy_above_hull_meV_per_atom": 7, "magnetic_order": "none"}, "notes_on_the_results": {"notes": ["By Löwdin's projections, Sb's valence shell holds 1.91 s and 2.01 p electrons, of which the p orbital along the axis of Vzz holds 0.70 electrons, and the two across it 0.65 each on average. These counts move charge from anions to cations, so they compare only between sites with like neighbours, and to about 0.03 electron. In our tests an imbalance of under 0.2 electron followed the gradient poorly. In a few test crystals an s electron was worth about −19 mm/s of shift, and a p electron +1."]}, "run_times": {"this_property": ["r²SCAN+rVV10 single point with electric field gradients (14 atoms, 100 k-points): 42 s on 4 vCPUs (Intel Xeon).", "r²SCAN+rVV10 single point (14 atoms, 100 k-points): 50 s on 4 vCPUs (Intel Xeon).", "Together these used 6.1 vCPU-minutes."]}}